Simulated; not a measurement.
{"formula": "Hf2FeAu", "space_group": "P4/mmm", "property": "electric field gradients and quadrupole couplings", "method": {"name": "r²SCAN", "program": "dft", "known_error": "These runs use the DFT code's usual PAW data, as the ground state did."}, "notes": ["The gradients are for atoms at rest. Vzz is the tensor's principal value of largest size. A coupling is the size of eQVzz/h, for the isotope's tabulated quadrupole moment Q (Stone, IAEA, INDC(NDS)-0833, 2021).", "Spin–orbit coupling is left out, which can move the gradients at and beside Hf and Au. In our tests it moved some heavy elements' by next to nothing, and Bi's in Bi₂Se₃ by over half.", "The gradients are those of the magnetic state, whose order, uneven filling of the orbitals or slight distortion can give a site a gradient or an asymmetry that the structure's symmetry forbids. Where it makes a site's atoms differ, the largest is given. An NQR line leaves out the hyperfine field of that order, which would split it.", "The remaining notes are on the crystal's structure and ground state.", "r²SCAN puts the magnetic metals Cr, Fe and Co too low in energy beside many of their compounds, so one that has been made can seem unstable, most of all where that element is among its competing phases.", "r²SCAN can give a metal moments that are too large, or that the real one lacks, and can choose the wrong order."], "caution": "Some of these results are doubtful; see the notes after them.", "structure": {"cell": {"a": 3.234, "c": 6.78}, "sites": [["Hf", "2g", 0, 0, 0.2258], ["Fe", "1c", 0.5, 0.5, 0], ["Au", "1d", 0.5, 0.5, 0.5]], "relaxed_in": "r²SCAN", "starting_structure": "a calculated one from the Alexandria database"}, "values": {"sites": {"Hf": {"Vzz_1e21_V_per_m2": 2.57, "asymmetry": 0.0, "isotope": "177Hf", "quadrupole_coupling_size_MHz": 210, "highest_NQR_line_MHz": 44.9}, "Fe": {"Vzz_1e21_V_per_m2": 2.06, "asymmetry": 0.0}, "Au": {"Vzz_1e21_V_per_m2": -18.2, "asymmetry": 0.0, "Vzz_axis": "along c", "isotope": "197Au", "quadrupole_coupling_size_MHz": 241, "highest_NQR_line_MHz": 121}}}, "ground_state": {"method": "r²SCAN", "program": "dft", "energy_above_hull_meV_per_atom": 75, "magnetic_order": "antiferromagnetic"}, "notes_on_the_results": {"notes": ["By Löwdin's projections in the DFT code, Au's d orbitals hold 9.51 electrons, and dxy + dx²−y² − (dxz + dyz)/2 − dz² is +0.02, with z along the axis of Vzz. These counts move charge from anions to cations, so they compare only between sites with like neighbours, and to about 0.03 electron. A positive imbalance makes Vzz more positive, but uneven p orbitals, which aren't counted, often outweigh it.", "The gradient at Au is less sure than the known error says. Those of linear gold(I) were 11 to 38% too small, and those of square-planar gold(III) up to 1.9 mm/s off, most of all where the measured one is near zero.", "At Hf and Fe, a coarser mesh of k-points may change the gradient by up to a quarter, or by 0.04 × 10²¹ V/m² where it is small."]}, "run_times": {"this_property": ["r²SCAN single point with electric field gradients (8 atoms, 2,704 k-points, spin-polarised): 59 s on 16 vCPUs (Intel Xeon).", "r²SCAN single point with electric field gradients on a coarser k-mesh as a check (8 atoms, 1,350 k-points, spin-polarised): 5.5 min on 4 vCPUs (Intel Xeon).", "r²SCAN single point (8 atoms, 1,536 k-points, spin-polarised): 38 s on 16 vCPUs (AMD EPYC).", "Together these used 48 vCPU-minutes."]}}